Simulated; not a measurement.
{"formula": "SrCa2Ga2Si2", "space_group": "Immm", "property": "Bader charges", "method": {"name": "r²SCAN, with Bader's analysis of the density", "program": "our DFT code", "known_error": "In our tests on over 100 crystals, our DFT code's and VASP's mean charges of an element differed by 0.01 e in the median, and by about 0.3 e at most, in perchlorates, where our DFT code's match a calculation with all the electrons."}, "notes": ["A Bader charge is not an oxidation state: in a salt it's usually smaller, and in an alloy it also counts how the atoms share the space.", "Our own script averages the atoms' charges, and gives any maximum of the density on a bond between two like atoms of a non-metal or metalloid to those atoms.", "Electrons between the atoms, as in an electride, count as an atom's unless the density has a maximum there."], "values": {"mean_charges_e": {"Sr": 1.33, "Ca": 1.37, "Ga": -0.62, "Si": -1.42}, "mean_basin_volumes_Å3": {"Sr": 19.7, "Ca": 15.6, "Ga": 24.5, "Si": 36.0}}, "structure": {"cell": {"a": 4.087, "b": 4.614, "c": 18.236}, "sites": [["Sr", "2a", 0, 0, 0], ["Ca", "4j", 0.5, 0, 0.1853], ["Ga", "4i", 0, 0, 0.4319], ["Si", "4j", 0.5, 0, 0.3564]], "relaxed_in": "r²SCAN", "starting_structure": "a calculated one, made by putting other elements into a structure from the Materials Project or the Crystallography Open Database and relaxing it with the learned potential PET-OMat"}, "ground_state": {"method": "r²SCAN", "program": "our DFT code", "energy_above_hull_meV_per_atom": 0, "magnetic_order": "none"}, "run_times": {"this_property": ["Our DFT code, r²SCAN single point with Bader charges (7 atoms, 512 k-points): 22 s on 4 vCPUs (AMD EPYC)."]}}